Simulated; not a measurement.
{"formula": "ZnBeTe2", "space_group": "Pmn2_1", "property": "Seebeck coefficient against doping and temperature", "of": {"carriers": "electrons"}, "method": {"name": "Boltzmann equation at a constant relaxation time, on r²SCAN's bands with spin–orbit coupling and without rVV10", "program": "The DFT code and BoltzTraP2 26.3.1", "known_error": "In our only tests with gaps over 1 eV in r²SCAN, on three oxides and TiCoSb, whose gaps reach 2.2 eV, it fell short of all 14 measured coefficients, typically by a third. Our checks add no k-points between the lines that a note describes, so a value can occasionally be off by several times what they show, above all where many bands cross near an edge, as in a supercell."}, "notes": ["Each mass is that of one parabolic band with as many electrons and the same conductivity or Seebeck coefficient.", "The values without an axis are for grains of all orientations side by side.", "While one sign of carrier conducts, the coefficient depends on how the relaxation time changes with energy, and not on its length. The second set of values has scattering in proportion to the density of states, which in doped crystals missed measurements by more, nearly always falling short, and sometimes had the wrong sign.", "Doping only moves the Fermi level in the static crystal's bands, which is crude at 10²¹ per cm³. Phonon drag and polarons are left out, and whether the crystal can be so doped or so heated isn't calculated.", "The remaining notes are on the crystal's structure and ground state.", "The gap in r²SCAN+rVV10 is typically 20 to 30% too narrow, by our tests.", "With spin–orbit coupling a gap in r²SCAN+rVV10 is usually too narrow, so it needn't be nearer the real one than the gap without."], "structure": {"cell": {"a": 4.134, "b": 8.298, "c": 5.859}, "sites": [["Zn", "2a", 0, 0.1342, 0], ["Be", "2a", 0, 0.6169, 0.0014], ["Te", "2a", 0, 0.3887, 0.2672], ["Te", "2a", 0, 0.8625, 0.229]], "relaxed_in": "r²SCAN+rVV10", "starting_structure": "a calculated one from the Alexandria database"}, "values": {"net_doping_per_cm3": [1e+18, 1e+19, 1e+20, 1e+21], "seebeck_coefficient_microvolt_per_K": {"300 K": [-448, -254, -112, -54], "600 K": [-578, -382, -211, -104], "900 K": [-668, -471, -286, -143]}, "seebeck_coefficient_with_scattering_by_density_of_states_microvolt_per_K": {"300 K": [-401, -206, -37, -15], "600 K": [-483, -286, -107, -34], "900 K": [-550, -353, -167, -58]}, "seebeck_coefficient_by_axis_microvolt_per_K": {"a": {"300 K": [-444, -251, -110, -58], "600 K": [-577, -382, -213, -110], "900 K": [-673, -476, -292, -150]}, "b": {"300 K": [-443, -249, -98, -47], "600 K": [-557, -362, -189, -93], "900 K": [-643, -447, -262, -131]}, "c": {"300 K": [null, -337, -204, -61], "600 K": [-682, -484, -286, -115], "900 K": [-736, -538, -339, -155]}}, "conductivity_over_relaxation_time_1e18_per_ohm_m_s": {"300 K": [0.071, 0.71, 6.7, 55], "600 K": [0.066, 0.65, 6.3, 55], "900 K": [0.061, 0.61, 5.9, 54]}, "conductivity_over_relaxation_time_by_axis_1e18_per_ohm_m_s": {"a": {"300 K": [0.064, 0.64, 5.9, 50], "600 K": [0.058, 0.58, 5.6, 51], "900 K": [0.055, 0.54, 5.3, 50]}, "b": {"300 K": [0.14, 1.4, 12, 74], "600 K": [0.12, 1.2, 10, 73], "900 K": [0.096, 0.96, 9.0, 71]}, "c": {"300 K": [null, 0.11, 2.0, 41], "600 K": [0.023, 0.23, 2.9, 41], "900 K": [0.031, 0.32, 3.4, 40]}}, "undoped_seebeck_coefficient_microvolt_per_K": {"900 K": -120}, "undoped_seebeck_coefficient_with_scattering_by_density_of_states_microvolt_per_K": {"900 K": 220}, "undoped_seebeck_coefficient_by_axis_microvolt_per_K": {"a": {"900 K": 170}, "b": {"900 K": -634}, "c": {"900 K": 258}}, "undoped_conductivity_over_relaxation_time_1e18_per_ohm_m_s": {"900 K": 2.3e-05}, "undoped_conductivity_over_relaxation_time_by_axis_1e18_per_ohm_m_s": {"a": {"900 K": 2.6e-05}, "b": {"900 K": 2.7e-05}, "c": {"900 K": 1.7e-05}}, "undoped_carriers_of_each_sign_per_cm3": {"900 K": 200000000000000.0}, "fermi_level_above_the_conduction_band_bottom_eV": {"300 K": [-0.07, -0.01, 0.1, 0.3], "600 K": [-0.2, -0.08, 0.06, 0.29], "900 K": [-0.37, -0.19, 0.0, 0.26]}, "conductivity_mass_in_electron_masses": {"300 K": [0.4, 0.4, 0.42, 0.51], "600 K": [0.43, 0.43, 0.45, 0.51], "900 K": [0.46, 0.47, 0.48, 0.53]}, "seebeck_mass_in_electron_masses": {"300 K": [0.7, 0.7, 0.89, 1.8], "600 K": [0.96, 0.98, 1.1, 1.9], "900 K": [1.3, 1.3, 1.4, 1.9]}, "highest_power_factor_over_relaxation_time_1e10_W_per_m_K2_s": {"300 K": 16, "600 K": 59, "900 K": 110}, "doping_at_that_power_factor_per_cm3": {"300 K": 1e+21, "600 K": 1e+21, "900 K": 1e+21}, "seebeck_coefficient_at_that_power_factor_microvolt_per_K": {"300 K": -54, "600 K": -104, "900 K": -143}, "with_a_coefficient_of_at_least_100_microvolt_per_K": {"highest_power_factor_over_relaxation_time_1e10_W_per_m_K2_s": {"300 K": 10}, "doping_at_that_power_factor_per_cm3": {"300 K": 2e+20}, "seebeck_coefficient_at_that_power_factor_microvolt_per_K": {"300 K": -101}}, "gap_of_these_bands_eV": 2.01}, "ground_state": {"method": "r²SCAN+rVV10", "program": "dft", "energy_above_hull_meV_per_atom": 13, "magnetic_order": "none"}, "notes_on_the_results": {"notes": ["The bands have a gap of 2.01 eV, against a gap of 2.25 eV without spin–orbit coupling.", "Within 0.3 eV of their bottom, the conduction bands have minima at Γ (one valley), at a point near k = (0.45, 0.12, 0) (4 valleys, 0.12 eV higher), at the zone-boundary point k = (0.5, 0, 0) (one valley, 0.15 eV higher), at the zone-boundary point k = (0.5, 0, 0) (one valley, 0.28 eV higher) and further off at other points. Here k is in the reciprocal axes of the conventional cell. Valleys with a barrier of under 15 meV between them count as one. Where two bands cross, the interpolation can make the crossing look like a valley.", "The sums count the calculated bands' states within 1.2 eV of the band edges, with BoltzTraP2's limit on the Fermi function's argument (fd._FD_XMAX) set to 60. For the second set, our script finds the mean squared velocity at each energy in bins of 0.005 meV, on up to eight randomly shifted k-meshes.", "BoltzTraP2 interpolated the bands from 1,159 k-points that symmetry leaves distinct, and misses further points near the edges by about 1 meV. The crystal's lattice planes lie up to 8.3 Å apart, so each k-point near a band edge was put on a line of 12 across the zone, at right angles to those planes. As a check, the sums were repeated with lines of half as many, and with a Fourier series that is smoother from one line to the next, each time with other random shifts. That changes the given tables of Seebeck coefficients and conductivities by 4% or less, with a coefficient's size taken as at least 86 μV/K and at most 500. Any that it changes by over 5%, or doesn't give, is null, as is an axis's coefficient wherever its conductivity is. So is any mass or power factor that rests on one, or itself changes by over 10%, or whose best doping isn't settled.", "The undoped values hang on the gap, and the coefficient above all on the assumption that electrons and holes have the same relaxation time. At 900 K the two sets disagree even in its sign, so the bands alone don't settle it. At 900 K they hold only for a perfect crystal, since a real one's defects can outnumber so few carriers. At 300 and 600 K so few carriers cross the gap that they aren't given.", "The highest power factor is sought among the dopings of 10¹⁷ to 10²¹ per cm³ that give the coefficient the carriers' own sign, and leave the Fermi level within 0.5 eV of the gap. At 300, 600 and 900 K it is still rising at one of those limits. At 300 K its coefficient is under 100 μV/K in size, so the carriers' own conduction of heat would leave a poor thermoelectric."]}, "run_times": {"this_property": ["r²SCAN single point, 2 runs (8 atoms): 7 s (48 k-points) and 15 s (210 k-points) on 4 vCPUs (AMD EPYC).", "r²SCAN single point with band energies, 2 runs (8 atoms, 48 k-points): 13 s (bands at 18 k-points) and 26 s (bands at 87 k-points) on 4 vCPUs (AMD EPYC).", "r²SCAN+SOC single point with band energies, 4 runs (8 atoms, 48 k-points): from 15 s (bands at 27 k-points) to 70 s (bands at 250 k-points) on 16 vCPUs (AMD EPYC), summing to 2.5 min.", "r²SCAN+SOC single point with band energies, 3 runs (8 atoms, 48 k-points): from 1.9 min (bands at 242 k-points) to 12 min (bands at 241 k-points) on 4 vCPUs (Intel Xeon), summing to 23 min.", "BoltzTraP2, band interpolation and Boltzmann transport, 3 runs (8 atoms, 16 bands): from 48 s to 80 s (both of those: 1,159 irreducible k-points) on 4 vCPUs (Intel Xeon), summing to 3.2 min.", "BoltzTraP2, band interpolation and search for valleys (8 atoms, 16 bands, 440 irreducible k-points): 12 s on 4 vCPUs (Intel Xeon).", "Together these used 2.5 vCPU-hours."]}}